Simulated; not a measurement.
{"formula": "Cu2CoF6", "space_group": "Cc", "property": "relaxed structure and formation energy", "method": {"name": "r²SCAN+U (U = 2.3 eV on Co)", "program": "dft", "known_error": "On oxides and halides with a U in our tests, it missed measured formation enthalpies by 0.03 eV per atom and volumes by 1% on average. Its competing phases and elements may have used any of our builds. Put on one zero, their energies agreed within 0.13 meV per atom in nine of ten, but about one magnetic run in fifty ended in another state."}, "notes": ["A learned potential took the relaxation's first steps, and DFT finished it. No distortion of lower symmetry was looked for, except any that an order of spins or orbitals brings, so the crystal may be unstable against one.", "The hull is built from a list of measured and predicted phases of these elements, in the same method. Most of those were relaxed by a learned potential and then loosely by DFT, which in a few left the potential's cell as it was.", "The energies of the metals with a U, and of O₂, F₂ and Cl₂, each have a shift that is fitted to measured formation enthalpies.", "In our tests on fluorides of Cr and Co, the method favoured the metal's higher valence by about 0.2 eV per metal atom, which bears on the energy above the hull.", "A label such as Cu1 counts that element's sites, in the structure's order.", "The formation energy is relative to fcc Cu, Co's fitted energy and F₂'s fitted energy.", "Our list of phases has no other structure of this formula, so none was compared.", "r²SCAN+U can choose the wrong magnetic order, or give one to a crystal that really has none.", "With a U, an order of the d orbitals can distort a crystal far more than it really does."], "caution": "Some of these results are doubtful; see the notes after them.", "structure": {"cell": {"a": 8.844, "b": 10.19, "c": 5.039, "beta": 110.95}, "sites": [["Cu", "4a", 0, 0.0965, 0], ["Cu", "4a", 0.2231, 0.403, 0.7698], ["Co", "4a", 0.361, 0.0962, 0.6315], ["F", "4a", 0.0007, 0.2759, 0.0346], ["F", "4a", 0.0005, 0.4415, 0.5499], ["F", "4a", 0.2226, 0.0568, 0.2189], ["F", "4a", 0.2238, 0.2234, 0.7384], ["F", "4a", 0.2652, 0.4113, 0.3125], ["F", "4a", 0.4581, 0.4112, 0.9563]], "relaxed_in": "r²SCAN+U (U = 2.3 eV on Co)", "before_relaxation": {"source": "a calculated one from the Alexandria database", "space_group": "C2/c", "cell": {"a": 8.939, "b": 10.217, "c": 5.178, "beta": 110.64}, "sites": [["Cu", "8f", 0.1372, 0.0974, 0.1186], ["Co", "4e", 0, 0.4061, 0.25], ["F", "8f", 0.0971, 0.0904, 0.5689], ["F", "8f", 0.1364, 0.4389, 0.6618], ["F", "8f", 0.1409, 0.2797, 0.1579]]}}, "values": {"formation_energy_eV_per_atom": -1.934, "energy_above_hull_meV_per_atom": 85, "band_gap_eV": 1.45, "gap_is_direct": false, "least_direct_gap_eV": 1.47, "density_g_per_cm3": 4.7, "volume_Å3_per_atom": 11.78, "magnetic_order": "antiferromagnetic", "kind_of_order_is_decided_in_this_method": true, "net_moment_μB_per_formula_unit": 0.0, "dimensions_of_bonding": 3, "is_polar": false, "nearest_neighbours_Å": {"Cu–F": 1.84, "Co–F": 1.97}, "neighbours": {"Cu1 and Cu2": "6 F (4 at 1.84 to 1.95 and 2 at 2.46 to 2.63 Å) [1 more F at 3.03 Å]", "Co": "6 F at 1.97 to 2.13 Å [CoF₆ octahedron, angles 80 to 102°]", "F1 and F4": "1 Cu at 1.84 Å and 1 Co at 1.97 to 1.98 Å (Cu–F–Co 134°)", "F2 and F3": "1 Cu at 1.92 Å and 2 Co at 2.04 to 2.13 Å", "F5 and F6": "4 Cu (2 at 1.92 to 1.95 and 2 at 2.46 to 2.63 Å, the nearest two 103° apart)"}, "shortest_distances_of_other_pairs_Å": {"Cu–Cu": 3.03, "Co–Co": 3.19, "Cu–Co": 3.51}, "lowest_mixture_of_other_formulas": [{"formula": "CuF2", "space_group": "P2_1/c", "share_of_atoms": 0.667, "formation_energy_eV_per_atom": -1.847, "structure_is_from": "the Materials Project"}, {"formula": "CoF2", "space_group": "P4_2/mnm", "share_of_atoms": 0.333, "formation_energy_eV_per_atom": -2.363, "structure_is_from": "the Materials Project"}], "energy_above_that_mixture_meV_per_atom": 85}, "notes_on_the_results": {"notes": ["The crystal's structure is within 0.1 Å of space group C2/c.", "The crystal's relaxation began in space group C2/c with 18 atoms in the primitive cell, and didn't keep that symmetry.", "Through its 6 F, each Cu shares edges with 5 Cu, and corners with 2 Cu (Cu–F–Cu 164°) and 3 Co. Through its 6 F, Co shares edges with 2 Co, and corners with 6 Cu.", "Occupations of the d shells' natural orbitals, out of 1 for each spin, with U = 2.3 eV on Co: Co, majority 1.00 × 3, 0.99 × 2 and minority 1.00, 0.99, 0.09, 0.08, 0.03.", "The electrons with a U may settle in several states, and this is the lowest that a search found in this cell. The orbitals with a U have less symmetry than the starting structure, and the atoms were free to follow.", "The band gap is indirect, from Γ to the zone-boundary point k = (0, 1, 0). The least direct gap lies at the zone-boundary point k = (0, 1, 0). Here k is in the reciprocal axes of the conventional cell.", "The crystal has moments on Cu, which has no U, and in our tests on such compounds the gap in r²SCAN+U was typically a third of HSE06's."]}, "run_times": {"relaxation_and_ground_state": ["The learned potential PET-OMat, first guess at the structure, which DFT may not use (18 atoms): 13 s on 4 vCPUs (AMD EPYC).", "r²SCAN+U single point, 13 runs (18 atoms): from 12 s (45 k-points, light settings) to 58 s (45 k-points, spin-polarised) on 4 vCPUs (AMD EPYC), summing to 6.9 min.", "r²SCAN+U single point, 14 runs (spin-polarised, light settings): from 14 s (18 atoms, 45 k-points) to 34 s (36 atoms, 3×3×3 k-mesh) on 16 vCPUs (AMD EPYC), summing to 5.8 min.", "r²SCAN+U search for the lowest filling of the orbitals, 3 runs (18 atoms, 12 k-points, spin-polarised, light settings): 43 s to 8.1 min each on 4 vCPUs (AMD EPYC), summing to 14 min.", "r²SCAN+U relaxation, 6 runs (18 atoms, spin-polarised): from 14 s (45 k-points, 2 steps) to 69 s (200 k-points, 2 steps) on 16 vCPUs (AMD EPYC), summing to 4.2 min.", "r²SCAN+U single point with band energies, 2 runs (18 atoms, 200 k-points, spin-polarised): 47 s (bands at 30 k-points) and 71 s (bands at 147 k-points) on 16 vCPUs (AMD EPYC).", "Together these used 4.6 vCPU-hours."]}}